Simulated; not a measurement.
{"formula": "RbSnVBr6", "space_group": "P312", "property": "relaxed structure and formation energy", "method": {"name": "r²SCAN+U+rVV10 (U = 1 eV on V)", "program": "dft", "known_error": "On oxides and halides with a U in our tests, it missed measured formation enthalpies by 0.03 eV per atom and volumes by 2% on average. Its competing phases and elements may have used any of our builds. Put on one zero, their energies agreed within 0.13 meV per atom in nine of ten, but about one magnetic run in fifty ended in another state."}, "notes": ["A learned potential took the relaxation's first steps, and DFT finished it. No distortion of lower symmetry was looked for, except any that an order of spins or orbitals brings, so the crystal may be unstable against one.", "The values with spin–orbit coupling rest on a further run, with no atom moved and the spins started along c. All the others leave it out.", "The hull is built from a list of measured and predicted phases of these elements, in the same method. Most of those were relaxed by a learned potential and then loosely by DFT, which in a few left the potential's cell as it was.", "The energies of the metals with a U, and of O₂, F₂ and Cl₂, each have a shift that is fitted to measured formation enthalpies.", "Our list of phases has no other structure of this formula, so none was compared.", "Its gap is called direct or indirect in the zone of the magnetic cell, which is twice as large as the crystal's primitive cell and folds its bands.", "In our tests on five chlorides and bromides, the gap in r²SCAN with a U was up to 1.5 eV too narrow.", "r²SCAN+U+rVV10 can choose the wrong magnetic order, or give one to a crystal that really has none."], "caution": "Some of these results are doubtful; see the notes after them.", "structure": {"cell": {"a": 7.026, "c": 7.392}, "sites": [["Rb", "1a", 0, 0, 0], ["Sn", "1d", "1/3", "2/3", 0.5], ["V", "1f", "2/3", "1/3", 0.5], ["Br", "6l", 0.376, 0.0221, 0.7065]], "relaxed_in": "r²SCAN+U+rVV10 (U = 1 eV on V)", "before_relaxation": {"source": "a calculated one from the Alexandria database", "space_group": "P312", "cell": {"a": 7.271, "c": 7.502}, "sites": [["Rb", "1a", 0, 0, 0], ["Sn", "1d", "1/3", "2/3", 0.5], ["V", "1f", "2/3", "1/3", 0.5], ["Br", "6l", 0.3867, 0.0391, 0.7]]}}, "values": {"formation_energy_eV_per_atom": -1.169, "energy_above_hull_meV_per_atom": 73, "band_gap_eV": 0.64, "gap_is_direct": false, "least_direct_gap_eV": 0.66, "density_g_per_cm3": 3.86, "volume_Å3_per_atom": 35.11, "magnetic_order": "antiferromagnetic", "kind_of_order_is_decided_in_this_method": false, "net_moment_μB_per_formula_unit": 0.0, "formation_energy_with_spin_orbit_eV_per_atom": -1.163, "band_gap_with_spin_orbit_eV": 0.6, "dimensions_of_bonding": 3, "is_polar": false, "nearest_neighbours_Å": {"V–Br": 2.61, "Sn–Br": 2.81, "Rb–Br": 3.36}, "neighbours": {"Rb": "6 Br at 3.36 Å [RbBr₆ octahedron, angles 83 to 100°]", "Sn": "6 Br at 2.81 Å [SnBr₆ octahedron, angles 79 to 95°]", "V": "6 Br at 2.61 Å [VBr₆ octahedron, angles 87 to 95°]", "Br": "1 V at 2.61 Å, 1 Sn at 2.81 Å (V–Br–Sn 97°) and 1 Rb at 3.36 Å"}, "lowest_mixture_of_other_formulas": [{"formula": "Rb2SnBr6", "space_group": "Fm-3m", "share_of_atoms": 0.5, "formation_energy_eV_per_atom": -1.399, "structure_is_from": "the Materials Project"}, {"formula": "VBr2", "space_group": "P-3m1", "share_of_atoms": 0.333, "formation_energy_eV_per_atom": -1.209, "structure_is_from": "the Materials Project"}, {"formula": "SnBr2", "space_group": "Pnma", "share_of_atoms": 0.167, "formation_energy_eV_per_atom": -0.832, "structure_is_from": "the Materials Project"}], "energy_above_that_mixture_meV_per_atom": 73}, "notes_on_the_results": {"notes": ["Through its 6 Br, Sn shares edges with 3 V. Through its 6 Br, V shares edges with 3 Sn. That count leaves out Rb.", "The formation energy is relative to bcc Rb, grey Sn, V's fitted energy and solid Br₂.", "The magnetic order is undecided, since the lowest states are too close to rank with confidence.", "The gap depends on the order: in r²SCAN+U+rVV10 and on the same k-points, another state, with a net moment of 2.0 μB per formula unit, has a gap that is 0.11 eV narrower.", "Occupations of the d shells' natural orbitals, out of 1 for each spin, with U = 1 eV on V: V, majority 0.93 × 2, 0.91, 0.20 × 2 and minority 0.15 × 2, 0.04 × 3."]}, "run_times": {"relaxation_and_ground_state": ["The learned potential PET-OMat, first guess at the structure, which DFT may not use (9 atoms): 9 s on 4 vCPUs (AMD EPYC).", "r²SCAN+U+rVV10 single point, 5 runs (9 atoms, spin-polarised): from 15 s to 1.8 min (both of those: 48 k-points) on 4 vCPUs (Intel Xeon), summing to 3.5 min.", "r²SCAN+U+rVV10 single point, 6 runs (spin-polarised): from 13 s (18 atoms, 32 k-points, light settings) to 29 s (36 atoms, 16 k-points, light settings) on 16 vCPUs, summing to 2.0 min.", "r²SCAN+U+rVV10 search for the lowest filling of the orbitals (9 atoms, 2×2×2 k-mesh, spin-polarised, light settings): 24 s on 4 vCPUs (Intel Xeon).", "r²SCAN+U+rVV10 relaxation, 3 runs (spin-polarised): from 22 s (9 atoms, 4×4×4 k-mesh, 11 steps) to 35 s (9 atoms, 150 k-points, 2 steps) on 16 vCPUs, summing to 87 s.", "r²SCAN+U+rVV10 single point (9 atoms, 4×4×4 k-mesh, light settings): 25 s on 4 vCPUs (Intel Xeon).", "r²SCAN+U+rVV10 single point with band energies, 3 runs (18 atoms, spin-polarised): from 32 s (32 k-points, bands at 9 k-points) to 53 s (75 k-points, bands at 37 k-points) on 16 vCPUs (Intel Xeon), summing to 2.2 min.", "r²SCAN+U+rVV10+SOC single point with band energies (18 atoms, 32 k-points, bands at 9 k-points): 79 s on 16 vCPUs (Intel Xeon).", "Together these used 2.2 vCPU-hours."]}}